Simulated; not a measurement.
{"material": "InP/Zn₀.₅₆₂₅Mg₀.₄₃₇₅S₀.₄₃₇₅Te₀.₅₆₂₅ on InP(110)", "family": "junctions between semiconductors of different families", "design": {"substrate": "InP", "face": "110", "first": "InP", "second": "Zn0.5625Mg0.4375S0.4375Te0.5625"}, "junction": "InP/Zn₀.₅₆₂₅Mg₀.₄₃₇₅S₀.₄₃₇₅Te₀.₅₆₂₅ on InP(110)", "substrate": "InP", "face": "110", "method": "VASP. Each layer is strained to the substrate's lattice and relaxed in r²SCAN+rVV10. Its band edges are HSE06's, plus the shift that spin–orbit coupling gives the valence edge in r²SCAN. A superlattice of the two, relaxed in r²SCAN, lines them up. An alloy's conduction edge is the centre of its lowest unfolded valley. Its valence edge comes from the centre of its cell's three top levels, split again by the standard three-band formula, with its parents' calculated splitting under this strain and the cell's own strength of spin–orbit coupling.", "check_against_measurements": {"summary": "Against 14 measured junctions between families, the barrier for holes missed by 0.38 eV on average and by up to 0.75. Ten have germanium or its tin alloy as one side, six of them from one laboratory, and all ten steps came out too large in size. Only two join a III–V to a II–VI, and both came out about 0.2 eV too small. The other two, with silicon and copper chloride, came out 0.6 eV too small, and silicon-rich layers were left out of these rules after that was seen. Ten were measured on (001), where the offset depends on the interface's make-up, and all were calculated on (110). Barriers for electrons missed by 0.34 on average, their changes were no better than predicting none, and the gaps weren't scored.", "properties": {"barrier for holes": {"bar": "missed, with values 0.38 eV off on average against a bar of 0.34, though its error in a change is 0.17 where predicting no change has 0.49", "least_change_taken_as_resolved": "0.65 eV"}}, "failed": {"barrier for electrons": "an error in a change of 0.34 eV, against a bar of 0.17 and 0.33 for predicting no change"}}, "limits": "The atoms are at rest and the interfaces abrupt. Each layer is taken as coherent and uniform, whether or not it could be grown so. This method's gaps are mostly too small, by up to about 0.3 eV in cubic III–V compounds, 0.5 in cubic II–VI ones and 0.9 in ZnO, so it can close a narrow gap that is really open. Real interfaces between families mix and dope each other, which is left out. Against the centre of the top levels in cells of 256 atoms, in r²SCAN without spin–orbit coupling, an alloy's valence edge was mostly within 0.04 eV, but up to 0.12 too low in alloys of very unlike anions, whose highest, partly localised level lay up to 0.18 above it. The small cell also mixes the valleys, so the conduction edge can lie 0.3 eV above the cell's lowest level, and is then uncertain by about 0.1.", "definition": "A barrier is the step in energy that a carrier meets in passing from the first layer into the second, as the mean of the superlattice's two interfaces. For electrons it is the second layer's conduction edge less the first's, and for holes the first layer's valence edge less the second's.", "barriers_eV": {"HSE06": {"electrons": 0.708, "holes": 0.368}, "HSE06 with spin–orbit coupling": {"electrons": 0.708, "holes": 0.219}}, "alignment_as_calculated": "of type I, with both carriers in the first layer, though its smaller barrier is near enough to zero for the method's error to change the type", "first_layer": {"material": "InP", "cell": "four atoms", "unstrained_a_by_Vegards_law_A": 5.885, "mean_strain_in_plane_percent": 0.0, "strain_along_growth_axis_percent": -0.0, "mean_tensile_stress_in_plane_GPa": -0.0, "mean_bond_lengths_A": {"In–P": 2.548}, "band_gap_eV": {"HSE06": 1.411, "HSE06 with spin–orbit coupling": 1.384}, "HSE06_valleys_above_conduction_edge_eV": {"Γ": [0.0], "L": [0.81, 0.81, 0.81, 0.81], "X": [0.97, 0.97, 0.97], "Δ": [1.04, 1.04, 1.04]}, "r2SCAN_splitting_of_top_two_valence_bands_eV": 0.0, "structure_before_relaxing": {"cell_A": [[4.161, 0.0, 0.0], [0.0, 5.885, 0.0], [0.0, 0.0, 4.161]], "symbols": ["In", "P", "In", "P"], "positions_A": [[0.0, 0.0, 1.04], [0.0, 1.471, 3.121], [2.081, 2.942, 3.121], [2.081, 4.414, 1.04]]}, "structure_after_relaxing": {"cell_A": [[4.161, 0.0, 0.0], [0.0, 5.885, 0.0], [0.0, 0.0, 4.161]], "symbols": ["In", "P", "In", "P"], "positions_A": [[0.0, 0.0, 1.04], [0.0, 1.471, 3.121], [2.081, 2.942, 3.121], [2.081, 4.414, 1.04]]}}, "second_layer": {"material": "Zn0.5625Mg0.4375S0.4375Te0.5625", "cell": "one special quasirandom structure of 32 atoms", "unstrained_a_by_Vegards_law_A": 5.916, "mean_strain_in_plane_percent": -0.52, "strain_along_growth_axis_percent": 0.68, "mean_tensile_stress_in_plane_GPa": 0.0, "mean_bond_lengths_A": {"Mg–S": 2.468, "Mg–Te": 2.748, "Zn–S": 2.386, "Zn–Te": 2.631}, "band_gap_eV": {"HSE06": 2.487, "HSE06 with spin–orbit coupling": 2.311}, "HSE06_valleys_above_conduction_edge_eV": {"Γ": [0.0], "X": [0.77, 0.78, 0.66], "Δ": [0.92, 0.93, 0.8], "L": [1.02, 1.04, 0.88, 0.89]}, "splitting_of_top_two_valence_bands_from_its_parents_under_this_strain_eV": 0.038, "small_cells_own_highest_level_above_the_valence_edge_eV": 0.109, "structure_before_relaxing": {"cell_A": [[8.323, 0.0, 0.0], [0.0, 11.77, 0.0], [0.0, 0.0, 8.393]], "symbols": ["Mg", "S", "Zn", "S", "Mg", "Te", "Mg", "Te", "Zn", "S", "Mg", "S", "Mg", "S", "Mg", "Te", "Zn", "Te", "Zn", "S", "Zn", "Te", "Zn", "Te", "Zn", "S", "Zn", "Te", "Zn", "Te", "Mg", "Te"], "positions_A": [[0.0, 0.0, 1.049], [0.0, 1.471, 3.147], [2.081, 2.942, 3.147], [2.081, 4.414, 1.049], [0.0, 0.0, 5.246], [0.0, 1.471, 7.344], [2.081, 2.942, 7.344], [2.081, 4.414, 5.246], [0.0, 5.885, 1.049], [0.0, 7.356, 3.147], [2.081, 8.828, 3.147], [2.081, 10.299, 1.049], [0.0, 5.885, 5.246], [0.0, 7.356, 7.344], [2.081, 8.828, 7.344], [2.081, 10.299, 5.246], [4.161, 0.0, 1.049], [4.161, 1.471, 3.147], [6.242, 2.942, 3.147], [6.242, 4.414, 1.049], [4.161, 0.0, 5.246], [4.161, 1.471, 7.344], [6.242, 2.942, 7.344], [6.242, 4.414, 5.246], [4.161, 5.885, 1.049], [4.161, 7.356, 3.147], [6.242, 8.828, 3.147], [6.242, 10.299, 1.049], [4.161, 5.885, 5.246], [4.161, 7.356, 7.344], [6.242, 8.828, 7.344], [6.242, 10.299, 5.246]]}, "structure_after_relaxing": {"cell_A": [[8.323, 0.0, 0.0], [0.0, 11.77, 0.0], [0.0, 0.0, 8.424]], "symbols": ["Mg", "S", "Zn", "S", "Mg", "Te", "Mg", "Te", "Zn", "S", "Mg", "S", "Mg", "S", "Mg", "Te", "Zn", "Te", "Zn", "S", "Zn", "Te", "Zn", "Te", "Zn", "S", "Zn", "Te", "Zn", "Te", "Mg", "Te"], "positions_A": [[0.188, 0.031, 1.261], [0.002, 1.689, 3.043], [1.934, 3.034, 2.987], [2.041, 4.581, 1.216], [-0.015, 0.258, 5.028], [-0.012, 1.59, 7.439], [2.132, 3.271, 7.582], [2.057, 4.502, 5.129], [-0.035, 5.838, 1.128], [-0.052, 7.306, 3.001], [2.12, 8.59, 2.956], [2.093, 10.249, 1.131], [-0.024, 6.237, 5.248], [0.05, 7.194, 7.553], [1.908, 8.813, 7.586], [2.06, 10.222, 5.204], [4.014, -0.164, 1.065], [4.122, 1.524, 3.072], [6.347, 3.0, 2.975], [6.271, 4.478, 1.121], [4.18, -0.006, 5.223], [4.184, 1.449, 7.424], [6.214, 3.126, 7.593], [6.252, 4.403, 5.235], [4.195, 5.722, 1.234], [4.23, 7.225, 3.063], [6.218, 8.519, 3.079], [6.236, 10.245, 1.148], [4.184, 5.948, 5.037], [4.108, 7.143, 7.427], [6.408, 8.606, 7.431], [6.262, 10.156, 5.158]]}}, "superlattice_before_relaxing": {"cell_A": [[8.323, 0.0, 0.0], [0.0, 11.77, 0.0], [0.0, 0.0, 33.492]], "symbols": ["In", "P", "In", "P", "In", "P", "In", "P", "In", "P", "In", "P", "In", "P", "In", "P", "In", "P", "In", "P", "In", "P", "In", "P", "In", "P", "In", "P", "In", "P", "In", "P", "In", "P", "In", "P", "In", "P", "In", "P", "In", "P", "In", "P", "In", "P", "In", "P", "In", "P", "In", "P", "In", "P", "In", "P", "In", "P", "In", "P", "In", "P", "In", "P", "Mg", "S", "Zn", "S", "Mg", "Te", "Mg", "Te", "Zn", "S", "Mg", "S", "Mg", "S", "Mg", "Te", "Zn", "Te", "Zn", "S", "Zn", "Te", "Zn", "Te", "Zn", "S", "Zn", "Te", "Zn", "Te", "Mg", "Te", "Mg", "S", "Zn", "S", "Mg", "Te", "Mg", "Te", "Zn", "S", "Mg", "S", "Mg", "S", "Mg", "Te", "Zn", "Te", "Zn", "S", "Zn", "Te", "Zn", "Te", "Zn", "S", "Zn", "Te", "Zn", "Te", "Mg", "Te"], "positions_A": [[0.0, 0.0, 1.04], [0.0, 1.471, 3.121], [2.081, 2.942, 3.121], [2.081, 4.414, 1.04], [0.0, 0.0, 5.202], [0.0, 1.471, 7.282], [2.081, 2.942, 7.282], [2.081, 4.414, 5.202], [0.0, 0.0, 9.363], [0.0, 1.471, 11.444], [2.081, 2.942, 11.444], [2.081, 4.414, 9.363], [0.0, 0.0, 13.524], [0.0, 1.471, 15.605], [2.081, 2.942, 15.605], [2.081, 4.414, 13.524], [0.0, 5.885, 1.04], [0.0, 7.356, 3.121], [2.081, 8.828, 3.121], [2.081, 10.299, 1.04], [0.0, 5.885, 5.202], [0.0, 7.356, 7.282], [2.081, 8.828, 7.282], [2.081, 10.299, 5.202], [0.0, 5.885, 9.363], [0.0, 7.356, 11.444], [2.081, 8.828, 11.444], [2.081, 10.299, 9.363], [0.0, 5.885, 13.524], [0.0, 7.356, 15.605], [2.081, 8.828, 15.605], [2.081, 10.299, 13.524], [4.161, 0.0, 1.04], [4.161, 1.471, 3.121], [6.242, 2.942, 3.121], [6.242, 4.414, 1.04], [4.161, 0.0, 5.202], [4.161, 1.471, 7.282], [6.242, 2.942, 7.282], [6.242, 4.414, 5.202], [4.161, 0.0, 9.363], [4.161, 1.471, 11.444], [6.242, 2.942, 11.444], [6.242, 4.414, 9.363], [4.161, 0.0, 13.524], [4.161, 1.471, 15.605], [6.242, 2.942, 15.605], [6.242, 4.414, 13.524], [4.161, 5.885, 1.04], [4.161, 7.356, 3.121], [6.242, 8.828, 3.121], [6.242, 10.299, 1.04], [4.161, 5.885, 5.202], [4.161, 7.356, 7.282], [6.242, 8.828, 7.282], [6.242, 10.299, 5.202], [4.161, 5.885, 9.363], [4.161, 7.356, 11.444], [6.242, 8.828, 11.444], [6.242, 10.299, 9.363], [4.161, 5.885, 13.524], [4.161, 7.356, 15.605], [6.242, 8.828, 15.605], [6.242, 10.299, 13.524], [0.188, 0.031, 17.906], [0.002, 1.689, 19.688], [1.934, 3.034, 19.632], [2.041, 4.581, 17.861], [8.307, 0.258, 21.674], [8.311, 1.59, 24.084], [2.132, 3.271, 24.227], [2.057, 4.502, 21.775], [8.287, 5.838, 17.773], [8.271, 7.306, 19.646], [2.12, 8.59, 19.601], [2.093, 10.249, 17.777], [8.299, 6.237, 21.894], [0.05, 7.194, 24.199], [1.908, 8.813, 24.231], [2.06, 10.222, 21.85], [4.014, 11.606, 17.71], [4.122, 1.524, 19.717], [6.347, 3.0, 19.62], [6.271, 4.478, 17.766], [4.18, 11.764, 21.868], [4.184, 1.449, 24.07], [6.214, 3.126, 24.238], [6.252, 4.403, 21.881], [4.195, 5.722, 17.88], [4.23, 7.225, 19.708], [6.218, 8.519, 19.725], [6.236, 10.245, 17.794], [4.184, 5.948, 21.682], [4.108, 7.143, 24.073], [6.408, 8.606, 24.076], [6.262, 10.156, 21.803], [0.188, 0.031, 26.329], [0.002, 1.689, 28.112], [1.934, 3.034, 28.056], [2.041, 4.581, 26.284], [8.307, 0.258, 30.097], [8.311, 1.59, 32.508], [2.132, 3.271, 32.65], [2.057, 4.502, 30.198], [8.287, 5.838, 26.197], [8.271, 7.306, 28.069], [2.12, 8.59, 28.025], [2.093, 10.249, 26.2], [8.299, 6.237, 30.317], [0.05, 7.194, 32.622], [1.908, 8.813, 32.655], [2.06, 10.222, 30.273], [4.014, 11.606, 26.134], [4.122, 1.524, 28.14], [6.347, 3.0, 28.044], [6.271, 4.478, 26.189], [4.18, 11.764, 30.292], [4.184, 1.449, 32.493], [6.214, 3.126, 32.662], [6.252, 4.403, 30.304], [4.195, 5.722, 26.303], [4.23, 7.225, 28.132], [6.218, 8.519, 28.148], [6.236, 10.245, 26.217], [4.184, 5.948, 30.106], [4.108, 7.143, 32.496], [6.408, 8.606, 32.5], [6.262, 10.156, 30.226]]}, "superlattice_after_relaxing": {"cell_A": [[8.323, 0.0, 0.0], [0.0, 11.77, 0.0], [0.0, 0.0, 33.492]], "symbols": ["In", "P", "In", "P", "In", "P", "In", "P", "In", "P", "In", "P", "In", "P", "In", "P", "In", "P", "In", "P", "In", "P", "In", "P", "In", "P", "In", "P", "In", "P", "In", "P", "In", "P", "In", "P", "In", "P", "In", "P", "In", "P", "In", "P", "In", "P", "In", "P", "In", "P", "In", "P", "In", "P", "In", "P", "In", "P", "In", "P", "In", "P", "In", "P", "Mg", "S", "Zn", "S", "Mg", "Te", "Mg", "Te", "Zn", "S", "Mg", "S", "Mg", "S", "Mg", "Te", "Zn", "Te", "Zn", "S", "Zn", "Te", "Zn", "Te", "Zn", "S", "Zn", "Te", "Zn", "Te", "Mg", "Te", "Mg", "S", "Zn", "S", "Mg", "Te", "Mg", "Te", "Zn", "S", "Mg", "S", "Mg", "S", "Mg", "Te", "Zn", "Te", "Zn", "S", "Zn", "Te", "Zn", "Te", "Zn", "S", "Zn", "Te", "Zn", "Te", "Mg", "Te"], "positions_A": [[-0.006, -0.083, 1.286], [-0.004, 1.5, 3.25], [2.071, 2.968, 3.188], [2.068, 4.433, 1.116], [-0.002, 0.007, 5.317], [-0.0, 1.483, 7.388], [2.08, 2.952, 7.369], [2.081, 4.414, 5.288], [-0.001, -0.002, 9.456], [-0.003, 1.448, 11.545], [2.081, 2.911, 11.514], [2.079, 4.413, 9.455], [-0.0, 0.016, 13.663], [0.024, 1.494, 15.736], [2.079, 2.958, 15.628], [2.091, 4.417, 13.565], [-0.015, 5.852, 1.153], [-0.013, 7.364, 3.198], [2.071, 8.833, 3.203], [2.059, 10.253, 1.109], [-0.004, 5.875, 5.276], [-0.002, 7.347, 7.36], [2.079, 8.823, 7.368], [2.078, 10.302, 5.292], [-0.002, 5.886, 9.455], [-0.005, 7.353, 11.542], [2.077, 8.828, 11.534], [2.078, 10.293, 9.451], [0.006, 5.864, 13.62], [0.024, 7.227, 15.767], [2.092, 8.706, 15.612], [2.082, 10.293, 13.631], [4.156, -0.114, 1.231], [4.153, 1.492, 3.199], [6.239, 2.961, 3.147], [6.238, 4.393, 1.024], [4.154, 0.018, 5.288], [4.157, 1.479, 7.373], [6.238, 2.95, 7.358], [6.234, 4.408, 5.261], [4.16, -0.007, 9.444], [4.166, 1.449, 11.532], [6.244, 2.929, 11.537], [6.242, 4.409, 9.456], [4.165, 0.013, 13.643], [4.131, 1.455, 15.748], [6.239, 2.896, 15.688], [6.237, 4.401, 13.627], [4.161, 5.819, 1.228], [4.163, 7.375, 3.23], [6.241, 8.844, 3.229], [6.252, 10.254, 1.139], [4.159, 5.886, 5.298], [4.159, 7.35, 7.382], [6.24, 8.819, 7.361], [6.236, 10.313, 5.304], [4.161, 5.883, 9.468], [4.167, 7.365, 11.543], [6.246, 8.841, 11.501], [6.243, 10.3, 9.427], [4.162, 5.879, 13.616], [4.155, 7.217, 15.777], [6.251, 8.632, 15.523], [6.245, 10.288, 13.593], [0.224, 0.06, 17.755], [0.012, 1.687, 19.587], [1.949, 3.039, 19.538], [2.066, 4.525, 17.708], [8.31, 0.277, 21.575], [8.306, 1.582, 23.996], [2.112, 3.271, 24.129], [2.055, 4.514, 21.681], [8.301, 5.858, 17.691], [8.281, 7.317, 19.603], [2.122, 8.601, 19.52], [2.145, 10.263, 17.681], [8.305, 6.253, 21.83], [0.048, 7.219, 24.119], [1.915, 8.816, 24.129], [2.055, 10.236, 21.759], [4.015, 11.736, 17.551], [4.131, 1.53, 19.664], [6.351, 3.008, 19.589], [6.262, 4.491, 17.745], [4.181, 11.765, 21.8], [4.174, 1.459, 23.996], [6.213, 3.122, 24.158], [6.261, 4.422, 21.825], [4.19, 5.827, 17.692], [4.224, 7.233, 19.626], [6.218, 8.515, 19.66], [6.22, 10.299, 17.753], [4.186, 5.954, 21.593], [4.115, 7.161, 23.978], [6.407, 8.631, 24.002], [6.271, 10.172, 21.727], [0.206, 0.026, 26.235], [0.016, 1.696, 28.015], [1.94, 3.059, 27.977], [2.043, 4.584, 26.183], [8.289, 0.242, 29.97], [8.264, 1.503, 32.423], [2.108, 3.149, 32.5], [2.035, 4.53, 30.131], [8.29, 5.841, 26.102], [8.275, 7.308, 27.975], [2.119, 8.58, 27.916], [2.102, 10.245, 26.1], [8.268, 6.281, 30.226], [-0.011, 7.334, 32.482], [1.902, 8.856, 32.547], [2.043, 10.226, 30.137], [4.016, 11.616, 26.06], [4.126, 1.541, 28.065], [6.361, 3.011, 27.948], [6.275, 4.485, 26.096], [4.185, 11.711, 30.165], [4.219, 1.426, 32.353], [6.214, 3.132, 32.553], [6.266, 4.406, 30.201], [4.197, 5.727, 26.194], [4.228, 7.22, 28.033], [6.219, 8.513, 28.073], [6.242, 10.256, 26.155], [4.191, 5.942, 30.006], [4.152, 7.302, 32.307], [6.398, 8.845, 32.597], [6.273, 10.145, 30.158]]}, "run_times": ["r²SCAN+rVV10 relaxation of a strained layer in VASP, 2 runs (4 to 32 atoms): 53 to 4,339 s each on 16 vCPUs (AMD EPYC, Intel Xeon).", "r²SCAN and HSE06 levels of a strained layer in VASP, 2 runs (4 to 32 atoms): 90 to 1,616 s each on 16 vCPUs (Intel Xeon).", "r²SCAN levels of a strained layer, without and with spin–orbit coupling, in VASP, 2 runs (4 to 32 atoms): 52 to 1,111 s each on 16 vCPUs (Intel Xeon).", "r²SCAN relaxation of the superlattice in VASP (128 atoms): 5,473 s on 60 vCPUs (AMD EPYC)."]}